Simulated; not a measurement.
{"formula": "C10H18MgN12O6", "space_group": "P-1", "property": "electric field gradients and quadrupole couplings", "method": {"name": "r²SCAN+rVV10", "program": "dft", "known_error": "In our tests on 74 crystals, 83 quadrupole couplings of various elements lay typically 10% from the measured ones, and within 25% four times in five, though small ones can be far off."}, "notes": ["The gradients are for atoms at rest. Vzz is the tensor's principal value of largest size. A coupling is the size of eQVzz/h, for the isotope's tabulated quadrupole moment Q (Stone, IAEA, INDC(NDS)-0833, 2021). A site's number counts its element's sites in the structure's order.", "Our tests had no ²H, and no ¹⁴N in a molecule. Where water or a CH₃, NH₃ or NH₄ group turns, a measured coupling is an average, and can be far smaller.", "The remaining notes are on the crystal's structure and ground state.", "In a crystal of molecules, the gap in r²SCAN+rVV10 was typically 35 to 45% narrower than by G₀W₀ in our tests."], "caution": "Some of these results are doubtful; see the notes after them.", "values": {"sites": {"Mg": {"Vzz_1e21_V_per_m2": -0.32, "asymmetry": 0.53, "isotope": "25Mg", "quadrupole_coupling_size_MHz": 1.53, "highest_NQR_line_MHz": 0.436}, "C1": {"Vzz_1e21_V_per_m2": 3.13, "asymmetry": 0.69}, "C2": {"Vzz_1e21_V_per_m2": 3.01, "asymmetry": 0.58}, "C3": {"Vzz_1e21_V_per_m2": 3.17, "asymmetry": 0.67}, "C4": {"Vzz_1e21_V_per_m2": 2.36, "asymmetry": 0.65}, "C5": {"Vzz_1e21_V_per_m2": -1.29, "asymmetry": 0.72}, "O1": {"Vzz_1e21_V_per_m2": -13.8, "asymmetry": 0.73, "isotope": "17O", "quadrupole_coupling_size_MHz": 8.54, "highest_NQR_line_MHz": 2.36}, "O2": {"Vzz_1e21_V_per_m2": -13.2, "asymmetry": 0.83, "isotope": "17O", "quadrupole_coupling_size_MHz": 8.17, "highest_NQR_line_MHz": 2.22}, "O3": {"Vzz_1e21_V_per_m2": -13.9, "asymmetry": 0.73, "isotope": "17O", "quadrupole_coupling_size_MHz": 8.58, "highest_NQR_line_MHz": 2.37}, "N1": {"Vzz_1e21_V_per_m2": -9.7, "asymmetry": 0.47, "Vzz_axis": "at 59° to its shortest bond (to C)", "isotope": "14N", "quadrupole_coupling_size_MHz": 4.79, "highest_NQR_line_MHz": 4.16}, "N2": {"Vzz_1e21_V_per_m2": -8.34, "asymmetry": 0.57, "Vzz_axis": "at 54° to its shortest bond (to N)", "isotope": "14N", "quadrupole_coupling_size_MHz": 4.12, "highest_NQR_line_MHz": 3.68}, "N3": {"Vzz_1e21_V_per_m2": -7.86, "asymmetry": 0.48, "Vzz_axis": "at 64° to its shortest bond (to N)", "isotope": "14N", "quadrupole_coupling_size_MHz": 3.88, "highest_NQR_line_MHz": 3.38}, "N4": {"Vzz_1e21_V_per_m2": -8.09, "asymmetry": 0.63, "Vzz_axis": "along c", "isotope": "14N", "quadrupole_coupling_size_MHz": 4.0, "highest_NQR_line_MHz": 3.63}, "N5": {"Vzz_1e21_V_per_m2": -9.32, "asymmetry": 0.35, "Vzz_axis": "at 57° to its shortest bond (to C)", "isotope": "14N", "quadrupole_coupling_size_MHz": 4.61, "highest_NQR_line_MHz": 3.86}, "N6": {"Vzz_1e21_V_per_m2": -8.06, "asymmetry": 0.42, "Vzz_axis": "at 64° to its shortest bond (to N)", "isotope": "14N", "quadrupole_coupling_size_MHz": 3.99, "highest_NQR_line_MHz": 3.41}, "H1": {"Vzz_1e21_V_per_m2": 3.33, "asymmetry": 0.15, "isotope": "2H", "quadrupole_coupling_size_MHz": 0.23, "highest_NQR_line_MHz": 0.181}, "H2": {"Vzz_1e21_V_per_m2": 3.23, "asymmetry": 0.11, "isotope": "2H", "quadrupole_coupling_size_MHz": 0.223, "highest_NQR_line_MHz": 0.174}, "H3": {"Vzz_1e21_V_per_m2": 2.86, "asymmetry": 0.06, "isotope": "2H", "quadrupole_coupling_size_MHz": 0.197, "highest_NQR_line_MHz": 0.151}, "H4": {"Vzz_1e21_V_per_m2": 3.11, "asymmetry": 0.16, "isotope": "2H", "quadrupole_coupling_size_MHz": 0.215, "highest_NQR_line_MHz": 0.17}, "H5": {"Vzz_1e21_V_per_m2": 3.24, "asymmetry": 0.12, "isotope": "2H", "quadrupole_coupling_size_MHz": 0.224, "highest_NQR_line_MHz": 0.175}, "H6": {"Vzz_1e21_V_per_m2": 2.82, "asymmetry": 0.08, "isotope": "2H", "quadrupole_coupling_size_MHz": 0.195, "highest_NQR_line_MHz": 0.15}, "H7": {"Vzz_1e21_V_per_m2": 3.21, "asymmetry": 0.17, "isotope": "2H", "quadrupole_coupling_size_MHz": 0.222, "highest_NQR_line_MHz": 0.176}, "H8": {"Vzz_1e21_V_per_m2": 3.19, "asymmetry": 0.17, "isotope": "2H", "quadrupole_coupling_size_MHz": 0.221, "highest_NQR_line_MHz": 0.175}, "H9": {"Vzz_1e21_V_per_m2": 2.75, "asymmetry": 0.07, "isotope": "2H", "quadrupole_coupling_size_MHz": 0.19, "highest_NQR_line_MHz": 0.146}}}, "structure": {"cell": {"a": 7.652, "b": 7.791, "c": 8.494, "alpha": 62.24, "beta": 68.99, "gamma": 78.17}, "sites": [["Mg", "1a", 0, 0, 0], ["C", "2i", 0.177, 0.6356, 0.492], ["C", "2i", 0.2583, 0.5931, 0.7405], ["C", "2i", 0.3423, 0.7281, 0.3722], ["C", "2i", 0.4205, 0.6955, 0.62], ["C", "2i", 0.4585, 0.2609, 0.3059], ["O", "2i", 0.0543, 0.9801, 0.7517], ["O", "2i", 0.1245, 0.7227, 0.1098], ["O", "2i", 0.2556, 0.1116, 0.9012], ["N", "2i", 0.1374, 0.564, 0.6767], ["N", "2i", 0.2319, 0.1722, 0.2784], ["N", "2i", 0.2847, 0.1961, 0.3994], ["N", "2i", 0.3676, 0.2199, 0.1188], ["N", "2i", 0.4643, 0.758, 0.4351], ["N", "2i", 0.4881, 0.723, 0.8686], ["H", "2i", 0.0343, 0.0704, 0.2746], ["H", "2i", 0.0503, 0.6069, 0.1711], ["H", "2i", 0.0772, 0.6211, 0.4361], ["H", "2i", 0.1364, 0.0663, 0.6302], ["H", "2i", 0.2509, 0.7018, 0.0334], ["H", "2i", 0.2281, 0.5329, 0.8904], ["H", "2i", 0.3075, 0.1569, 0.9652], ["H", "2i", 0.3412, 0.148, 0.7733], ["H", "2i", 0.3753, 0.7805, 0.2224]], "relaxed_in": "r²SCAN+rVV10", "starting_structure": "a measured one from the Crystallography Open Database"}, "ground_state": {"method": "r²SCAN+rVV10", "program": "dft", "energy_above_hull_meV_per_atom": 205, "magnetic_order": "none"}, "notes_on_the_results": {"notes": ["By Löwdin's projections, N1's p orbital along the axis of Vzz holds 1.58 electrons, and the two across it 1.13 each on average; N2's p orbital along the axis of Vzz holds 1.46 electrons, and the two across it 1.08 each on average; N5's p orbital along the axis of Vzz holds 1.58 electrons, and the two across it 1.14 each on average. These counts move charge from anions to cations, so they compare only between sites with like neighbours, and to about 0.03 electron. In our tests such counts followed large changes of a gradient, but not always those of about 10%.", "Where the asymmetry is near 1, Vzz's sign and axis say little.", "The remaining notes are on the crystal's structure and ground state.", "Its volume ends 10% smaller than in the measured structure from which it began. The calculation leaves out thermal and zero-point expansion."]}, "run_times": {"this_property": ["r²SCAN+rVV10 single point with electric field gradients (47 atoms, 100 k-points): 47 s on 16 vCPUs (Intel Xeon).", "r²SCAN+rVV10 single point (47 atoms, 100 k-points): 36 s on 16 vCPUs (Intel Xeon).", "Together these used 22 vCPU-minutes."]}}